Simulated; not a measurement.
{"formula": "YCu3P2", "space_group": "P-3m1", "property": "relaxed structure and formation energy", "method": {"name": "r²SCAN", "program": "dft", "known_error": "On compounds other than oxides and halides in our tests, it missed measured formation enthalpies by 0.06 eV per atom and volumes by 1.6% on average. Its competing phases and elements may have used any of our builds. Put on one zero, their energies agreed within 0.13 meV per atom in nine of ten, but about one magnetic run in fifty ended in another state."}, "notes": ["A learned potential took the relaxation's first steps, and DFT finished it. No distortion of lower symmetry was looked for, except any that an order of spins or orbitals brings, so the crystal may be unstable against one.", "The hull is built from a list of measured and predicted phases of these elements, in the same method. Most of those were relaxed by a learned potential and then loosely by DFT, which in a few left the potential's cell as it was.", "In our tests the cohesive energies of 22 transition metals missed by 0.4 eV per atom on average, and a compound carries its elements' errors in proportion.", "The states at the Fermi level are averaged over about 0.1 eV.", "A label such as Cu1 counts that element's sites, in the structure's order.", "The formation energy is relative to hcp Y (ferromagnetic in r²SCAN, unlike the real metal; the moments lower that metal by about 40 meV per Y atom), fcc Cu and black P (measured enthalpies usually start from red P or else from white P, which lies higher).", "Our list of phases has no other structure of this formula, so none was compared."], "values": {"formation_energy_eV_per_atom": -0.648, "energy_above_hull_meV_per_atom": 54, "cohesive_energy_eV_per_atom": 4.41, "band_gap_eV": 0.0, "states_at_fermi_level_per_eV_per_atom": 0.06, "unenhanced_sommerfeld_coefficient_mJ_per_K2_per_mol_of_atoms": 0.14, "density_g_per_cm3": 6.35, "volume_Å3_per_atom": 14.89, "magnetic_order": "none", "dimensions_of_bonding": 3, "is_polar": false, "nearest_neighbours_Å": {"Cu–P": 2.34, "Cu–Cu": 2.52, "Y–P": 2.85}, "neighbours": {"Y": "6 P at 2.85 Å and 8 Cu (6 at 3.20 and 2 at 3.30 Å) [YP₆ octahedron]", "Cu1": "6 Cu at 2.52 Å, 6 P at 2.78 Å and 2 Y at 3.30 Å", "Cu2": "4 P (3 at 2.34 and 1 at 2.65 Å), 3 Cu at 2.52 Å and 3 Y at 3.20 Å [CuP₄ tetrahedron, uneven bonds, angles 103 to 115°; 3 more Cu at 3.12 Å]", "P": "7 Cu (3 at 2.34, 1 at 2.65 and 3 at 2.78 Å) and 3 Y at 2.85 Å"}, "shortest_distances_of_other_pairs_Å": {"Y–Y": 3.96}, "lowest_mixture_of_other_formulas": [{"formula": "YCu4P2", "space_group": "P4_2/mnm", "share_of_atoms": 0.583, "formation_energy_eV_per_atom": -0.605, "structure_is_from": "Alexandria"}, {"formula": "YCu2P2", "space_group": "P-3m1", "share_of_atoms": 0.417, "formation_energy_eV_per_atom": -0.837, "structure_is_from": "Alexandria"}], "energy_above_that_mixture_meV_per_atom": 54}, "structure": {"cell": {"a": 3.955, "c": 6.593}, "sites": [["Y", "1a", 0, 0, 0], ["Cu", "1b", 0, 0, 0.5], ["Cu", "2d", "1/3", "2/3", 0.3392], ["P", "2d", "1/3", "2/3", 0.7412]], "relaxed_in": "r²SCAN", "before_relaxation": {"source": "a calculated one from the Open Quantum Materials Database", "space_group": "P-3m1", "cell": {"a": 3.99, "c": 6.549}, "sites": [["Y", "1a", 0, 0, 0], ["Cu", "1b", 0, 0, 0.5], ["Cu", "2d", "1/3", "2/3", 0.3371], ["P", "2d", "1/3", "2/3", 0.7423]]}}, "notes_on_the_results": {"notes": ["Through its 6 P, Y shares faces with 2 Cu, edges with 6 Y and 6 Cu, and corners with 24 Cu. Through its 6 P, Cu1 shares faces with 2 Y and 6 Cu, edges with 6 Cu, and corners with 12 Y and 6 Cu (Cu–P–Cu 132°). Through its 4 P, Cu2 shares faces with 3 Cu, edges with 3 Y and 3 Cu, and corners with 6 Y and 9 Cu (Cu–P–Cu 115 to 132°).", "No lower state came from starting with parallel spins.", "It has no gap, as the valence and conduction bands overlap, by at least 0.49 eV."]}, "run_times": {"relaxation_and_ground_state": ["The learned potential PET-MAD, first guess at the structure, which DFT may not use (6 atoms): 15 s on 4 vCPUs (AMD EPYC).", "r²SCAN single point, 5 runs (6 atoms): from 6 s (450 k-points, light settings) to 12 s (1,352 k-points) on 4 vCPUs (AMD EPYC), summing to 42 s.", "r²SCAN relaxation (6 atoms, 450 k-points, 6 steps): 12 s on 4 vCPUs (AMD EPYC).", "r²SCAN single point with band energies, 2 runs (6 atoms, 576 k-points): 8 s (bands at 21 k-points) and 13 s (bands at 320 k-points) on 4 vCPUs (AMD EPYC).", "r²SCAN single point with band energies (6 atoms, 576 k-points, bands at 1,005 k-points): 10 s on 16 vCPUs (AMD EPYC).", "Together these used 8.7 vCPU-minutes."]}}